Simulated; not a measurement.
{"formula": "Cs2TlCl5", "space_group": "Pnma", "property": "infrared spectrum", "method": {"name": "r²SCAN+rVV10, from the harmonic vibrations at Γ and the Born charges, with the response to a field in r²SCAN", "program": "dft", "known_error": "In our tests of r²SCAN on 200 measured infrared and Raman lines of 41 crystals, half of the frequencies were within 1.6% and nine in ten within 7%, soft ones worst, but no intensity was compared with a measurement."}, "notes": ["By symmetry, the optical modes are 13Ag + 8B1g + 13B2g + 8B3g, seen in Raman spectra alone; 15B1u + 10B2u + 15B3u, seen in infrared spectra alone; and 11Au, seen in neither.", "Only a few kinds of bond are examined in naming a mode's motion, so it may also stretch others.", "The lines are at their harmonic, transverse frequencies, and a negative one is imaginary. Stability away from Γ wasn't calculated. Intensities are areas, averaged over directions and for a mole of the formula as it's written. A relative one has the largest as 100, and is null where symmetry forbids the line. Brackets give the direction of the field that is absorbed. Only the main shares of the kinetic energy are given.", "The values leave out spin–orbit coupling.", "The remaining notes are on the crystal's structure and ground state.", "The gap of a halide in r²SCAN+rVV10 is typically 25 to 35% too narrow, by our tests."], "caution": "Some of these results are doubtful; see the notes after them.", "values": {"infrared_active_lines": 40, "strongest_line_cm-1": 76, "its_intensity_km_per_mol": 166, "total_intensity_km_per_mol": 952, "highest_polar_longitudinal_frequency_cm-1": 279, "lines": [{"frequency_cm-1": -13, "symmetry": "B2g", "relative_intensity": null, "raman_active": true, "kinetic_energy": "Cs 47%, Cl 36%, Tl 17%"}, {"frequency_cm-1": 24, "symmetry": "Au", "relative_intensity": null, "raman_active": false, "kinetic_energy": "Cs 40%, Tl 33%, Cl 27%"}, {"frequency_cm-1": 25, "symmetry": "B1u (∥ c)", "relative_intensity": 0, "raman_active": false, "kinetic_energy": "Cs 39%, Tl 36%, Cl 25%"}, {"frequency_cm-1": 27, "symmetry": "Ag", "relative_intensity": null, "raman_active": true, "kinetic_energy": "Cs 59%, Cl 25%, Tl 16%"}, {"frequency_cm-1": 40, "symmetry": "B3u (∥ a)", "relative_intensity": 0, "raman_active": false, "kinetic_energy": "Cs 84%"}, {"frequency_cm-1": 41, "symmetry": "B1g", "relative_intensity": null, "raman_active": true, "kinetic_energy": "Cs 68%, Tl 20%"}, {"frequency_cm-1": 42, "symmetry": "Au", "relative_intensity": null, "raman_active": false, "kinetic_energy": "Cs 72%, Cl 18%"}, {"frequency_cm-1": 43, "symmetry": "B3g", "relative_intensity": null, "raman_active": true, "kinetic_energy": "Cs 78%"}, {"frequency_cm-1": 45, "symmetry": "B1g", "relative_intensity": null, "raman_active": true, "kinetic_energy": "Cs 86%"}, {"frequency_cm-1": 45, "symmetry": "B1u (∥ c)", "relative_intensity": 0, "raman_active": false, "kinetic_energy": "Cs 59%, Tl 35%"}, {"frequency_cm-1": 47, "symmetry": "Ag", "relative_intensity": null, "raman_active": true, "kinetic_energy": "Cs 95%"}, {"frequency_cm-1": 47, "symmetry": "B3u (∥ a)", "relative_intensity": 2, "raman_active": false, "kinetic_energy": "Cs 56%, Tl 30%"}, {"frequency_cm-1": 48, "symmetry": "B2u (∥ b)", "relative_intensity": 3, "raman_active": false, "kinetic_energy": "Cs 80%"}, {"frequency_cm-1": 48, "symmetry": "B3u (∥ a)", "relative_intensity": 0, "raman_active": false, "kinetic_energy": "Tl 45%, Cs 29%, Cl 26%"}, {"frequency_cm-1": 48, "symmetry": "B3g", "relative_intensity": null, "raman_active": true, "kinetic_energy": "Cs 96%"}, {"frequency_cm-1": 48, "symmetry": "Au", "relative_intensity": null, "raman_active": false, "kinetic_energy": "Cs 49%, Tl 36%"}, {"frequency_cm-1": 49, "symmetry": "B2g", "relative_intensity": null, "raman_active": true, "kinetic_energy": "Cs 78%, Tl 17%"}, {"frequency_cm-1": 49, "symmetry": "Ag", "relative_intensity": null, "raman_active": true, "kinetic_energy": "Cs 70%, Tl 19%"}, {"frequency_cm-1": 52, "symmetry": "B2u (∥ b)", "relative_intensity": 7, "raman_active": false, "kinetic_energy": "Cs 35%, Tl 35%, Cl 31%"}, {"frequency_cm-1": 52, "symmetry": "B1u (∥ c)", "relative_intensity": 0, "raman_active": false, "kinetic_energy": "Cs 87%"}, {"frequency_cm-1": 53, "symmetry": "B2g", "relative_intensity": null, "raman_active": true, "kinetic_energy": "Cs 85%"}, {"frequency_cm-1": 54, "symmetry": "B3u (∥ a)", "relative_intensity": 0, "raman_active": false, "kinetic_energy": "Cs 81%"}, {"frequency_cm-1": 55, "symmetry": "Ag", "relative_intensity": null, "raman_active": true, "kinetic_energy": "Cs 77%, Tl 17%"}, {"frequency_cm-1": 56, "symmetry": "B2u (∥ b)", "relative_intensity": 7, "raman_active": false, "kinetic_energy": "Cl 82%, Cs 15%"}, {"frequency_cm-1": 57, "symmetry": "Au", "relative_intensity": null, "raman_active": false, "kinetic_energy": "Cl 81%, Cs 18%"}, {"frequency_cm-1": 59, "symmetry": "B1u (∥ c)", "relative_intensity": 0, "raman_active": false, "kinetic_energy": "Cs 62%, Cl 27%"}, {"frequency_cm-1": 59, "symmetry": "B3u (∥ a)", "relative_intensity": 7, "raman_active": false, "kinetic_energy": "Cs 61%, Tl 27%"}, {"frequency_cm-1": 63, "symmetry": "Ag", "relative_intensity": null, "raman_active": true, "kinetic_energy": "Cs 47%, Tl 33%, Cl 21%"}, {"frequency_cm-1": 64, "symmetry": "B2g", "relative_intensity": null, "raman_active": true, "kinetic_energy": "Cs 66%, Tl 24%"}, {"frequency_cm-1": 67, "symmetry": "B2g", "relative_intensity": null, "raman_active": true, "kinetic_energy": "Cs 71%, Tl 18%"}, {"frequency_cm-1": 68, "symmetry": "B3g", "relative_intensity": null, "raman_active": true, "kinetic_energy": "Cl 47%, Tl 37%, Cs 15%"}, {"frequency_cm-1": 68, "symmetry": "B1u (∥ c)", "relative_intensity": 6, "raman_active": false, "kinetic_energy": "Cs 54%, Cl 35%"}, {"frequency_cm-1": 70, "symmetry": "B1g", "relative_intensity": null, "raman_active": true, "kinetic_energy": "Cl 88%"}, {"frequency_cm-1": 72, "symmetry": "B1u (∥ c)", "relative_intensity": 0, "raman_active": false, "kinetic_energy": "Cl 56%, Cs 26%, Tl 18%"}, {"frequency_cm-1": 72, "symmetry": "B1g", "relative_intensity": null, "raman_active": true, "kinetic_energy": "Cs 38%, Cl 36%, Tl 26%"}, {"frequency_cm-1": 73, "symmetry": "B2u (∥ b)", "relative_intensity": 0, "raman_active": false, "kinetic_energy": "Cl 93%"}, {"frequency_cm-1": 74, "symmetry": "Au", "relative_intensity": null, "raman_active": false, "kinetic_energy": "Cl 89%"}, {"frequency_cm-1": 75, "symmetry": "B3g", "relative_intensity": null, "raman_active": true, "kinetic_energy": "Cl 80%"}, {"frequency_cm-1": 76, "symmetry": "B2u (∥ b)", "relative_intensity": 100, "raman_active": false, "kinetic_energy": "Cl 80%, Cs 19%"}, {"frequency_cm-1": 76, "symmetry": "B2g", "relative_intensity": null, "raman_active": true, "kinetic_energy": "Tl 50%, Cs 29%, Cl 21%"}, {"frequency_cm-1": 76, "symmetry": "B3u (∥ a)", "relative_intensity": 0, "raman_active": false, "kinetic_energy": "Cl 71%, Cs 27%"}, {"frequency_cm-1": 80, "symmetry": "Ag", "relative_intensity": null, "raman_active": true, "kinetic_energy": "Tl 45%, Cs 38%, Cl 17%"}, {"frequency_cm-1": 83, "symmetry": "Au", "relative_intensity": null, "raman_active": false, "kinetic_energy": "Cl 94%"}, {"frequency_cm-1": 91, "symmetry": "B3g", "relative_intensity": null, "raman_active": true, "kinetic_energy": "Cl 99%"}, {"frequency_cm-1": 93, "symmetry": "Au", "relative_intensity": null, "raman_active": false, "kinetic_energy": "Cl 98%"}, {"frequency_cm-1": 93, "symmetry": "B2u (∥ b)", "relative_intensity": 7, "raman_active": false, "kinetic_energy": "Cl 99%"}, {"frequency_cm-1": 94, "symmetry": "Ag", "relative_intensity": null, "raman_active": true, "kinetic_energy": "Cl 68%, Tl 24%"}, {"frequency_cm-1": 95, "symmetry": "B2g", "relative_intensity": null, "raman_active": true, "kinetic_energy": "Cl 70%, Tl 19%"}, {"frequency_cm-1": 98, "symmetry": "B1g", "relative_intensity": null, "raman_active": true, "kinetic_energy": "Cl 97%"}, {"frequency_cm-1": 99, "symmetry": "B3u (∥ a)", "relative_intensity": 4, "raman_active": false, "kinetic_energy": "Cl 96%"}, {"frequency_cm-1": 101, "symmetry": "B1u (∥ c)", "relative_intensity": 0, "raman_active": false, "kinetic_energy": "Cl 94%"}, {"frequency_cm-1": 103, "symmetry": "Au", "relative_intensity": null, "raman_active": false, "kinetic_energy": "Cl 96%"}, {"frequency_cm-1": 103, "symmetry": "B1u (∥ c)", "relative_intensity": 32, "raman_active": false, "kinetic_energy": "Cl 71%, Cs 17%"}, {"frequency_cm-1": 105, "symmetry": "B3u (∥ a)", "relative_intensity": 86, "raman_active": false, "kinetic_energy": "Cl 76%, Tl 17%"}, {"frequency_cm-1": 107, "symmetry": "B2u (∥ b)", "relative_intensity": 4, "raman_active": false, "kinetic_energy": "Cl 99%"}, {"frequency_cm-1": 111, "symmetry": "B1g", "relative_intensity": null, "raman_active": true, "kinetic_energy": "Cl 78%, Tl 22%"}, {"frequency_cm-1": 114, "symmetry": "B3g", "relative_intensity": null, "raman_active": true, "kinetic_energy": "Cl 86%"}, {"frequency_cm-1": 114, "symmetry": "Ag", "relative_intensity": null, "raman_active": true, "kinetic_energy": "Cl 93%"}, {"frequency_cm-1": 115, "symmetry": "B1u (∥ c)", "relative_intensity": 42, "raman_active": false, "kinetic_energy": "Cl 79%"}, {"frequency_cm-1": 117, "symmetry": "B2g", "relative_intensity": null, "raman_active": true, "kinetic_energy": "Cl 84%"}, {"frequency_cm-1": 119, "symmetry": "B3g", "relative_intensity": null, "raman_active": true, "kinetic_energy": "Cl 90%"}, {"frequency_cm-1": 121, "symmetry": "B1g", "relative_intensity": null, "raman_active": true, "kinetic_energy": "Cl 94%"}, {"frequency_cm-1": 126, "symmetry": "Ag", "relative_intensity": null, "raman_active": true, "kinetic_energy": "Cl 87%"}, {"frequency_cm-1": 127, "symmetry": "B3u (∥ a)", "relative_intensity": 2, "raman_active": false, "kinetic_energy": "Cl 96%"}, {"frequency_cm-1": 127, "symmetry": "Ag", "relative_intensity": null, "raman_active": true, "kinetic_energy": "Cl 95%"}, {"frequency_cm-1": 130, "symmetry": "B2g", "relative_intensity": null, "raman_active": true, "kinetic_energy": "Cl 93%"}, {"frequency_cm-1": 132, "symmetry": "Au", "relative_intensity": null, "raman_active": false, "kinetic_energy": "Cl 98%"}, {"frequency_cm-1": 133, "symmetry": "B2u (∥ b)", "relative_intensity": 0, "raman_active": false, "kinetic_energy": "Cl 98%"}, {"frequency_cm-1": 134, "symmetry": "B2g", "relative_intensity": null, "raman_active": true, "kinetic_energy": "Cl 92%"}, {"frequency_cm-1": 134, "symmetry": "B1u (∥ c)", "relative_intensity": 0, "raman_active": false, "kinetic_energy": "Cl 98%"}, {"frequency_cm-1": 135, "symmetry": "B3u (∥ a)", "relative_intensity": 5, "raman_active": false, "kinetic_energy": "Cl 94%"}, {"frequency_cm-1": 139, "symmetry": "B1u (∥ c)", "relative_intensity": 5, "raman_active": false, "kinetic_energy": "Cl 96%"}, {"frequency_cm-1": 144, "symmetry": "B3u (∥ a)", "relative_intensity": 0, "raman_active": false, "kinetic_energy": "Cl 92%"}, {"frequency_cm-1": 165, "symmetry": "B2u (∥ b)", "relative_intensity": 0, "raman_active": false, "kinetic_energy": "Cl 96%", "motion": "stretches Tl–Cl"}, {"frequency_cm-1": 166, "symmetry": "Au", "relative_intensity": null, "raman_active": false, "kinetic_energy": "Cl 96%", "motion": "stretches Tl–Cl"}, {"frequency_cm-1": 176, "symmetry": "B3u (∥ a)", "relative_intensity": 11, "raman_active": false, "kinetic_energy": "Cl 100%", "motion": "stretches Tl–Cl"}, {"frequency_cm-1": 182, "symmetry": "B1u (∥ c)", "relative_intensity": 0, "raman_active": false, "kinetic_energy": "Cl 99%", "motion": "stretches Tl–Cl"}, {"frequency_cm-1": 206, "symmetry": "Ag", "relative_intensity": null, "raman_active": true, "kinetic_energy": "Cl 94%", "motion": "stretches Tl–Cl"}, {"frequency_cm-1": 212, "symmetry": "B2g", "relative_intensity": null, "raman_active": true, "kinetic_energy": "Cl 93%", "motion": "stretches Tl–Cl"}, {"frequency_cm-1": 230, "symmetry": "B3g", "relative_intensity": null, "raman_active": true, "kinetic_energy": "Cl 86%", "motion": "stretches Tl–Cl"}, {"frequency_cm-1": 230, "symmetry": "B1g", "relative_intensity": null, "raman_active": true, "kinetic_energy": "Cl 87%", "motion": "stretches Tl–Cl"}, {"frequency_cm-1": 236, "symmetry": "Au", "relative_intensity": null, "raman_active": false, "kinetic_energy": "Cl 88%", "motion": "stretches Tl–Cl"}, {"frequency_cm-1": 236, "symmetry": "B2u (∥ b)", "relative_intensity": 87, "raman_active": false, "kinetic_energy": "Cl 89%", "motion": "stretches Tl–Cl"}, {"frequency_cm-1": 243, "symmetry": "B1u (∥ c)", "relative_intensity": 46, "raman_active": false, "kinetic_energy": "Cl 91%", "motion": "stretches Tl–Cl"}, {"frequency_cm-1": 246, "symmetry": "B3u (∥ a)", "relative_intensity": 61, "raman_active": false, "kinetic_energy": "Cl 91%", "motion": "stretches Tl–Cl"}, {"frequency_cm-1": 260, "symmetry": "B1u (∥ c)", "relative_intensity": 22, "raman_active": false, "kinetic_energy": "Cl 88%", "motion": "stretches Tl–Cl"}, {"frequency_cm-1": 261, "symmetry": "Ag", "relative_intensity": null, "raman_active": true, "kinetic_energy": "Cl 86%", "motion": "stretches Tl–Cl"}, {"frequency_cm-1": 264, "symmetry": "B3u (∥ a)", "relative_intensity": 3, "raman_active": false, "kinetic_energy": "Cl 93%", "motion": "stretches Tl–Cl"}, {"frequency_cm-1": 266, "symmetry": "B2g", "relative_intensity": null, "raman_active": true, "kinetic_energy": "Cl 90%", "motion": "stretches Tl–Cl"}, {"frequency_cm-1": 268, "symmetry": "Ag", "relative_intensity": null, "raman_active": true, "kinetic_energy": "Cl 93%", "motion": "stretches Tl–Cl"}, {"frequency_cm-1": 269, "symmetry": "B2g", "relative_intensity": null, "raman_active": true, "kinetic_energy": "Cl 88%", "motion": "stretches Tl–Cl"}, {"frequency_cm-1": 272, "symmetry": "B1u (∥ c)", "relative_intensity": 14, "raman_active": false, "kinetic_energy": "Cl 95%", "motion": "stretches Tl–Cl"}, {"frequency_cm-1": 276, "symmetry": "B3u (∥ a)", "relative_intensity": 3, "raman_active": false, "kinetic_energy": "Cl 89%", "motion": "stretches Tl–Cl"}]}, "structure": {"cell": {"a": 9.239, "b": 7.426, "c": 14.923}, "sites": [["Cs", "4c", 0.0319, 0.25, 0.2026], ["Cs", "4c", 0.3245, 0.25, 0.9211], ["Tl", "4c", 0.3107, 0.25, 0.5706], ["Cl", "4a", 0, 0, 0], ["Cl", "4c", 0.1978, 0.25, 0.4144], ["Cl", "4c", 0.4777, 0.25, 0.7033], ["Cl", "8d", 0.1537, 0.5096, 0.6246]], "relaxed_in": "r²SCAN+rVV10", "starting_structure": "a measured one from the Crystallography Open Database"}, "ground_state": {"method": "r²SCAN+rVV10", "program": "dft", "energy_above_hull_meV_per_atom": 0, "magnetic_order": "none"}, "notes_on_the_results": {"notes": ["The second strongest line, at 236 cm⁻¹, is 87% as strong as the strongest, so a small error could make them change places.", "The Born charges, as means over directions and each element's atoms, are 1.34 for Cs, 3.35 for Tl and −1.21 for Cl. A line's dipole needn't follow from the mean Born charges, since their principal values run from −2.63 to −0.73 for Cl.", "The lowest vibration at Γ, at 13i cm⁻¹, is too near zero to tell whether the crystal would distort."]}, "run_times": {"this_property": ["r²SCAN+rVV10 finite-difference Γ-point phonons with their ground state (32 atoms, 18 k-points): 6.1 min on 16 vCPUs (Intel Xeon).", "r²SCAN DFPT permittivity and Born charges with their ground state (32 atoms, 18 k-points, further k-points of its own for the field's response): 37 s on 16 vCPUs (AMD EPYC).", "Together these used 1.8 vCPU-hours."]}}